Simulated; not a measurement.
{"defect": "interstitial O", "place": "8.5 Å into the Si₀.₇₅Ge₀.₂₅ from interface 1, strained Si₀.₇₅Ge₀.₂₅(001) under SiO₂", "stack": "SiO₂ on strained Si₀.₇₅Ge₀.₂₅(001)", "series": ["interstitial O in a stack of SiO₂ on strained Si₀.₇₅Ge₀.₂₅(001), by its depth at interface 1, strained Si₀.₇₅Ge₀.₂₅(001) under SiO₂", "interstitial O beside site 64 in a stack of SiO₂ on Si(001) (model 3), and in stacks of the same bonding, by the channel's share of Ge"], "model": "The clean cell has 208 atoms and is 10.9 × 10.9 Å in the plane. It repeats 18 Å of Si₀.₇₅Ge₀.₂₅ and 12 Å of amorphous SiO₂, with no vacuum. In the plane the Si₀.₇₅Ge₀.₂₅ has r²SCAN's lattice constant of Si (a = 5.444 Å). The alloy is ordered, but its atoms that bond to the film's anions are all Si, and so are those that bear H. Its band edges are those of a 16-atom cell of another order, which in r²SCAN lay within 0.06 eV (about 10% of the gap) of the mean of six random 64-atom ones. The film is one small, fully bonded network of about 2.2 g/cm³, which stands in for the glass. The channel's atoms with one, two and three bonds to O number 2, 5 and 2 at interface 1, and 2, 5 and 0 at interface 2. The cell has the bonds of a model of SiO₂ on Si(001). That is one of 48 networks that were annealed by switching bonds under a model of springs, with six H atoms on chosen sorts of site. The learned potential PET-MAD relaxed the lowest, and r²SCAN chose among eight for a low energy, a clean gap, a small field in the channel and a usual density. The cell was aged until 47 anneals and pushes with PET-MAD proposed nothing that r²SCAN put 0.01 eV lower. r²SCAN then relaxed its atoms and its period. A real interface has many local structures, and this is only one. The disorder of so small a cell leaves a built-in field of about 0.5 V/nm in the film, in HSE06, which shifts its levels with depth. The alloy's order has two planes of pure Si and two of half Ge in turn, which a trend with depth will follow. The three planes beside interface 2 have no Ge.", "method": "Plane-wave PAW DFT in our DFT code, with waves that fade out about a cutoff of 510 eV and end at 561, the one k-point (¼, ¼, ¼) and 0.01 eV of Gaussian smearing. The meta-GGA r²SCAN and the screened hybrid HSE06 each relaxed all the atoms, at a fixed lattice. The learned potential PET-MAD, which knows no charge, relaxed 68 starts near this site and proposed 30 forms. Rough neutral single points, and then the relaxed states' orbitals, suggested which charges could be stable with the Fermi level between about -0.2 and 1.2 eV on HSE06's scale below. No charge past ±4 was tried, nor past ±2 in a cell that differs from the clean one only by an O atom or an added H. r²SCAN relaxed the likeliest forms, and some that were built by rule, with the charge +1, 0 or −2. In each charge that it held, it also relaxed any new form among the lowest two that another learned potential found from those forms and 32 or more distortions. That search had two rounds, whose starts and forms are counted together, repeats included. The second had more and other distortions, and handed up to twice as many forms to r²SCAN. HSE06 relaxed the lowest of them and further starts, with the charge +1 or 0. Each charge's lowest state was then solved again, in every functional, with a free spin and a search for lower electronic states. A charge counts only if it stays at the defect. Its periodic images are removed by this study's own solution of Komsa and Pasquarello's model, with a Gaussian charge and a fitted dipole between layers of calculated permittivity, lined up at the far atoms. As a check, HSE06 relaxed each state again in a cell of twice the area, without that search. A layer's band edges are calculated apart, in the same functional on a k-mesh, and lined up by the potential at its inner atoms. They are the bulk material's, and lack a thin layer's confinement, though a monolayer's are those of the lone sheet. A crystal's have r²SCAN's shift from spin–orbit coupling, which nothing else has, and a glass's lie in the tails of its bands. No energy has vibrations or temperature.", "known_errors": "Against 10 measured levels of dangling bonds at Si and SiC under SiO₂, HSE06 was 0.58 eV off on average (28% of the gap). That failed our check, as it did no better between like cases than predicting no change. On Si its +1/0 levels were on average 0.31 eV too low (28%), and its 0/−1 levels 0.13 eV too high (12%). On SiC those of a C adatom over a second-layer C, which may not be the measured centre, were 2.01 eV too high (62%). Against 46 measured levels of main-group defects in bulk crystals, placed in the middle of such stacks' channels, HSE06 gave a value for 43, and was 0.13 eV off on average (7% of the gap). That missed our marks, but beat predicting no change between like cases. Against 24 measured levels of transition metals placed likewise, HSE06 was 0.18 eV off on average (13% of the gap). That passed our check. Against 9 measured levels in insulators, which are less surely assigned, HSE06 gave a value for 7, and was 0.54 eV off on average (8% of the insulator's calculated gap), mostly too low. That missed our marks, but beat predicting no change between like cases. Against 36 measured valence offsets at insulators, HSE06 was 0.73 eV off on average (36% of their size), mostly too low. That missed our marks, but beat predicting no change between like cases. HSE06's isotropic hyperfine couplings were a median of 22% from 9 measured ones. That missed our marks, but beat predicting no change between like cases. A 4×4 k-mesh moved r²SCAN's formation energies of seven defects by up to 0.03 eV (about 1%) in a stack on Si that is 12 Å wide, and a Si vacancy's by 0.18 eV (about 5%) in one of 11 Å. The search for forms had one round unless the method says two, and it can miss a lower one, above all in a glass. After one round, a harder search put some charge over 0.1 eV lower in r²SCAN in 18 of 70 random defects, by 0.55 eV on average (19% of those formation energies) and up to 1.3. After two, a third round did so in 8 of 50 others, by 0.47 eV on average (23% of those formation energies) and up to 1.0. A state with fewer than two unpaired electrons had our DFT code's light search for lower electronic states, and its standard one lowered none of 180 such states. In 139 defects, VASP's r²SCAN levels on the same structures differed by 0.02 eV on average (0.8% of the first layer's HSE06 gap).", "notes": ["A cell of twice the area moves HSE06's energy of charge 0 by +0.17 eV, so the values aren't converged to better than that.", "None of the other charges that were tried gave HSE06 a deep level in that range. This cell can't show a shallow level."], "conventions": "Edges, levels and orbitals count from each functional's own valence edge of Si₀.₇₅Ge₀.₂₅, where that layer comes nearest to the defect. A formation energy has the Fermi level there, and exchanges atoms with O₂ molecules. Atoms keep their numbers in the clean stack. The near atoms' places count from the defect's centre, with z across the layers. Each is at its periodic image nearest that, so a bond may cross the cell's edge. An IAO charge is an atom's charge in our DFT code's intrinsic atomic orbitals.", "band_edges_eV": {"HSE06": {"Si₀.₇₅Ge₀.₂₅": {"valence": 0.0, "conduction": 0.91}, "amorphous SiO₂": {"valence": -3.71, "conduction": 3.76}}, "HISS": {"Si₀.₇₅Ge₀.₂₅": {"valence": 0.0, "conduction": 1.17}, "amorphous SiO₂": {"valence": -4.23, "conduction": 4.31}}, "TASK": {"Si₀.₇₅Ge₀.₂₅": {"valence": 0.0, "conduction": 0.84}, "amorphous SiO₂": {"valence": -3.52, "conduction": 4.97}}, "r²SCAN": {"Si₀.₇₅Ge₀.₂₅": {"valence": 0.0, "conduction": 0.57}, "amorphous SiO₂": {"valence": -3.11, "conduction": 3.25}}, "G₀W₀ from HSE06, in the bulk crystal, on HSE06's scale, with no like correction to the defect's levels": {"known_error": "G₀W₀'s edges aren't shown to be better than the hybrids'. It has no vertex terms or vibrations, its gap of Si is 1.41 eV, or 26% over the 1.12 measured at room temperature, and a start from r²SCAN made seven crystals' gaps 6 to 15% narrower.", "Si₀.₇₅Ge₀.₂₅": {"valence": -0.55, "conduction": 0.63}}}, "lowest held charges as the Fermi level rises through the gap of Si₀.₇₅Ge₀.₂₅": {"HSE06": ["0"], "HISS": ["0"], "TASK": ["0"], "r²SCAN": ["0"]}, "charge_states": [{"charge": "0", "formation_energy_eV": {"HSE06": -2.79, "HISS": -3.03, "r²SCAN": -2.98}, "in_HSE06": {"net_spin_moment_mu_B": 0, "atoms": [{"atom": "O209", "bonds_angstrom": {"Si64": 1.611, "Si55": 1.612}, "bond_angles_degrees": [163.0], "iao_charge": -0.92}, {"atom": "Si55", "bonds_angstrom": {"O209": 1.612, "Si47": 2.327, "Si46": 2.332, "Ge61": 2.359}, "bond_angles_degrees": [96.1, 105.6, 106.7, 114.6, 114.7, 116.3], "iao_charge": 0.59, "iao_charge_in_the_clean_stack": 0.02}, {"atom": "Si64", "bonds_angstrom": {"O209": 1.611, "Si72": 2.31, "Si56": 2.311, "Ge71": 2.356}, "bond_angles_degrees": [99.2, 100.7, 109.7, 110.7, 117.0, 117.5], "iao_charge": 0.59, "iao_charge_in_the_clean_stack": 0.02}], "new_bonds_angstrom": {"Si55–O209": 1.61, "Si64–O209": 1.61}, "broken_bonds_angstrom": {"Si55–Si64": 3.19}, "largest_move_of_a_host_atom_angstrom": {"within 5 Å": 0.43, "beyond": 0.15}, "included_correction_for_periodic_images_eV": 0.0, "near_atoms_angstrom": {"O209": [0.0, 0.0, 0.0], "Si64": [1.02, -0.73, 1.01], "Si55": [-0.84, 1.12, -0.8], "Si47": [-2.11, -0.38, -2.05], "Si56": [2.25, -1.94, -0.53], "Ge71": [-0.48, -1.92, 2.37], "Si46": [0.75, 2.36, -1.98], "Ge61": [-2.05, 2.35, 0.81], "Si72": [2.17, 0.82, 2.28], "Ge39": [-0.59, -1.74, -3.29], "Si48": [0.78, -3.17, -1.9], "Si52": [-3.3, -1.77, -0.55], "Ge63": [-1.91, -3.17, 0.85], "Si40": [2.06, 0.86, -3.24], "Si43": [3.47, -0.47, -1.9], "Si79": [-1.92, -0.42, 3.55], "Si68": [-3.32, 0.92, 2.22]}}, "change of HSE06's formation energy in a cell of twice the area, eV": 0.17, "higher_forms_without_the_electronic_search": {"r²SCAN": [{"eV_higher": 0.07, "net_spin_moment_mu_B": 0, "new_bonds_angstrom": {"Si56–O209": 1.62, "Si64–O209": 1.61}, "broken_bonds_angstrom": {"Si56–Si64": 3.18}}, {"net_spin_moment_mu_B": 0, "new_bonds_angstrom": {"Si43–O209": 1.62, "Si56–O209": 1.62}, "broken_bonds_angstrom": {"Si43–Si56": 3.13}}, {"eV_higher": 2.93, "net_spin_moment_mu_B": 0, "new_bonds_angstrom": {"Si43–O209": 1.71, "Si46–O209": 1.71}, "broken_bonds_angstrom": {"Ge35–Si43": 2.78, "Ge37–Si46": 2.76}}]}}], "to_add_to_HSE06's_formation_energies_eV": {"with O from amorphous SiO₂ that is in equilibrium with the element Si": 4.29}, "charges_tried_and_not_held": {"HSE06": {"+1": "a hole lay in the stack's own filled states, wholly or in part"}, "r²SCAN": {"+1": "a hole lay in the stack's own filled states, wholly or in part"}}, "agreement_of_the_functionals": {"formation_energies_of_one_sign": "1 of 1"}, "run_times": ["r²SCAN relaxation in our DFT code, 13 runs (208 to 209 atoms): 37 to 301 s each on 16 vCPUs (AMD EPYC, Intel Xeon, Intel Xeon 6975P-C).", "search of the defect's forms with the learned potential PET-MAD, 2 runs (209 atoms): 340 to 376 s each on 16 vCPUs (AMD EPYC).", "r²SCAN single point with a search for lower states in our DFT code, 2 runs (208 to 209 atoms): 97 to 177 s each on 16 vCPUs (AMD EPYC, Intel Xeon).", "r²SCAN rough single points on the proposed forms in our DFT code, 5 runs (209 atoms): 71 to 148 s each on 16 vCPUs (AMD EPYC 9755, Intel Xeon, Intel Xeon 6975P-C).", "relaxations with a learned potential, and not DFT, 2 runs (209 atoms): 9 to 12 s each on one shared H100.", "HSE06 relaxation in our DFT code, 3 runs (208 to 209 atoms): 221 to 1,265 s each on 16 vCPUs (AMD EPYC, AMD EPYC 9755, Intel Xeon).", "HSE06 single point with a search for lower states in our DFT code (208 atoms): 34 s on one H100.", "HSE06 single point with a search for lower states in our DFT code (209 atoms): 782 s on 32 vCPUs (Intel Xeon).", "HISS single point with a search for lower states in our DFT code (209 atoms): 430 s on 32 vCPUs (AMD EPYC).", "HISS single point with a search for lower states in our DFT code (208 atoms): 58 s on one H200.", "TASK single point with a search for lower states in our DFT code, 2 runs (208 to 209 atoms): 91 to 163 s each on 16 vCPUs (AMD EPYC, Intel Xeon).", "HSE06 relaxation in our DFT code (416 atoms): 40 s on one H200.", "HSE06 relaxation in our DFT code (417 atoms): 1,541 s on 32 vCPUs (Intel Xeon)."]}